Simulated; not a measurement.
{"formula": "Ca2Mn(PO4)2·2H2O", "space_group": "P-1", "property": "lattice thermal conductivity", "of": {"temperature_K": 600}, "method": {"name": "the phonons' Boltzmann equation with three-phonon, four-phonon and isotope scattering but none by spins, and wave-like tunnelling between branches, on forces from r²SCAN+U", "program": "The DFT code, phono3py 4.13 and FourPhonon 1.3, with our own scripts for the force constants", "known_error": "In our test of r²SCAN near 300 K on 7 crystals with such strongly damped phonons, it was typically a factor of 1.4 from the measured value, and mostly too low. None of those was a metal or a magnet, or held hydrogen."}, "notes": ["The crystal is taken as perfectly ordered, and any mixing of its elements on one kind of site, as in a solid solution, would usually lower the conductivity, and greatly if their masses differ widely.", "The conductivity is a mean over directions, for the perfect lattice as it is at 0 K, whether or not that survives to this temperature.", "The force constants were fitted to the forces in 70 randomly displaced supercells, with Born charges found by perturbation theory with PBEsol+U, on the crystal as relaxed in that, with a U of 3.9 eV on Mn.", "The forces are those of the antiferromagnetic state that was calculated, at 0 K. Heat that the spins carry is left out, and so is their scattering of phonons. That scattering would lower the lattice's part, above all where the spins are disordered. In our test at 300 K, MnF₂, MnO and MnTe, and NiO and Fe₂O₃ with a U, came out at 0.7 to 1.4 times their measured conductivities, but Cr₂O₃ at 3.4 times.", "The strongest bonds set the cubic forces' share, which says little of a loosely held atom.", "The carriers' medians are weighted by the heat that each mode carries, and that of the free path needn't be the product of the other two. These medians follow whichever modes still carry the heat, so more scattering can raise them.", "Branches are counted from the lowest at each wavevector.", "The phonons' mesh has 343 wavevectors, and a listed mode's share of the heat is that of all its equivalent wavevectors together. The modes nearest Γ also stand for the longer waves that the mesh misses, so their shares, and those of the lowest frequencies, depend on the mesh. The four-phonon rates are sampled at random, so the lifetime and share of a mode that is scattered mostly that way can be far off.", "Tunnelling between branches is in the conductivity, and is left out of the shares of the heat and of the medians.", "Hydrogen's zero-point motion is large, and its effect on the force constants is left out. In our test, r²SCAN gave LiH 1.5 times its measured conductivity, and NaH 3 times a pressed pellet's.", "An element's sites are numbered in the order in which the structure lists them.", "The heat capacity and the diffusivity too are the vibrations' alone.", "Wavevectors q are in the reciprocal axes of the conventional cell.", "The remaining notes are on the crystal's structure and ground state.", "In our tests on oxides of divalent Mn or Ni, the gap in r²SCAN with a U was mostly too narrow, by up to 1.8 eV.", "r²SCAN+U can choose the wrong magnetic order, or give one to a crystal that really has none."], "caution": "Some of these results are doubtful; see the notes after them.", "values": {"conductivity_W_per_m_K": 2.1, "conductivity_by_axis_W_per_m_K": {"a": 2.3, "b": 2.0, "c": 1.9}, "principal_conductivities_W_per_m_K": [1.9, 2.0, 2.5], "isotopically_pure_conductivity_W_per_m_K": 2.1, "conductivity_in_100_nm_grains_W_per_m_K": 2.0, "conductivity_by_axis_within_one_100_nm_grain_W_per_m_K": {"a": 2.1, "b": 1.9, "c": 1.8}, "frequency_below_which_heat_is_carried_in_100_nm_grains_cm-1": {"50%": 83, "90%": 249}, "percent_of_heat_by_the_lowest_three_branches_in_100_nm_grains": 68, "lattice_thermal_diffusivity_mm2_per_s": 0.65, "isochoric_heat_capacity_MJ_per_m3_K": 3.23, "heat_carriers": {"median_free_path_nm": 5.2, "median_speed_km_per_s": 3.3, "median_lifetime_ps": 1.5, "percent_of_heat_capacity_that_carries_half_the_heat": 0.93}, "frequency_below_which_heat_is_carried_cm-1": {"50%": 76, "90%": 236}, "percent_of_heat_by_frequency_cm-1": {"0 to 50": 23, "50 to 100": 41, "100 to 150": 16, "150 to 200": 6, "200 to 250": 4, "250 to 300": 2, "300 to 350": 1, "350 to 400": 1, "over 400": 5}, "percent_of_heat_by_branch": {"1": 27, "2": 25, "3": 20, "4": 4, "5": 3, "6": 2, "7 to 57": 20}, "modes_that_carry_the_most_heat": [{"branch": 3, "at": "q = (0, 1/7, 0)", "equivalent_wavevectors": 2, "frequency_cm-1": 57, "speed_km_per_s": 6.6, "lifetime_ps": 3.6, "percent_of_heat": 2.8}, {"branch": 1, "at": "q = (0, 0, 1/7)", "equivalent_wavevectors": 2, "frequency_cm-1": 24, "speed_km_per_s": 3.3, "lifetime_ps": 18, "percent_of_heat": 2.8}, {"branch": 1, "at": "q = (0, 1/7, 0)", "equivalent_wavevectors": 2, "frequency_cm-1": 27, "speed_km_per_s": 3.3, "lifetime_ps": 14, "percent_of_heat": 2.7}, {"branch": 2, "at": "q = (0, 0, 1/7)", "equivalent_wavevectors": 2, "frequency_cm-1": 27, "speed_km_per_s": 3.6, "lifetime_ps": 10, "percent_of_heat": 2.0}, {"branch": 3, "at": "q = (1/7, 0, 0)", "equivalent_wavevectors": 2, "frequency_cm-1": 66, "speed_km_per_s": 6.8, "lifetime_ps": 2.3, "percent_of_heat": 2.0}, {"branch": 3, "at": "q = (1/7, −1/7, 0)", "equivalent_wavevectors": 2, "frequency_cm-1": 73, "speed_km_per_s": 6.7, "lifetime_ps": 2.3, "percent_of_heat": 1.9}, {"branch": 3, "at": "q = (0, 0, 1/7)", "equivalent_wavevectors": 2, "frequency_cm-1": 51, "speed_km_per_s": 6.7, "lifetime_ps": 2.6, "percent_of_heat": 1.7}, {"branch": 1, "at": "q = (1/7, 0, 0)", "equivalent_wavevectors": 2, "frequency_cm-1": 33, "speed_km_per_s": 3.5, "lifetime_ps": 7.3, "percent_of_heat": 1.7}], "heat_capacity_weighted_anharmonic_linewidth_percent_of_frequency": 7.9, "that_linewidth_without_four_phonon_scattering_percent": 3.8, "cubic_forces_at_classical_thermal_displacements_percent_of_harmonic": 22, "four_phonon_percent_of_heat_carrying_phonons_scattering": 17, "tunnelling_percent_of_conductivity": 38}, "structure": {"cell": {"a": 5.506, "b": 5.793, "c": 6.558, "alpha": 90.2, "beta": 102.48, "gamma": 108.78}, "sites": [["Ca", "2i", 0.3354, 0.602, 0.2327], ["Mn", "1a", 0, 0, 0], ["H", "2i", 0.0801, 0.282, 0.6569], ["H", "2i", 0.1901, 0.929, 0.4361], ["P", "2i", 0.3514, 0.7529, 0.7672], ["O", "2i", 0.0684, 0.8426, 0.302], ["O", "2i", 0.1207, 0.6922, 0.8814], ["O", "2i", 0.3033, 0.5434, 0.5997], ["O", "2i", 0.3851, 0.9967, 0.6721], ["O", "2i", 0.3974, 0.2472, 0.0686]], "relaxed_in": "r²SCAN+U (U = 1.7 eV on Mn)", "starting_structure": "a calculated one from the Materials Project"}, "ground_state": {"method": "r²SCAN+U", "program": "dft", "energy_above_hull_meV_per_atom": 0, "magnetic_order": "antiferromagnetic"}, "notes_on_the_results": {"notes": ["The direction of the lowest principal value lies 20° from c.", "The conductivity would be 16% higher without four-phonon scattering, and unchanged in the relaxation-time approximation.", "Our own correction for the longest sound waves, which phono3py's mesh samples poorly, gives 9% of the conductivity.", "The grains' walls are taken to scatter every phonon. The conductivity in grains includes 0.81 W/(m K) of tunnelling, which was calculated again with the walls' scattering added to the modes' widths. The values by axis within one grain include tunnelling.", "Tunnelling isn't calculated again for the mean values without four-phonon scattering and with one isotope of each element, but is held at 0.81 W/(m K).", "By the fitted force constants, the lowest optical mode at Γ is 106 cm⁻¹, with 50% of its kinetic energy on O (14% on O5 and 12% on O1), 32% on Ca and 17% on P; and the lowest mode of the waves that double the cell, at q = (0, 0, 1/2), is 61 cm⁻¹, moving the atoms mostly along b, with 42% of its kinetic energy on O (12% on O5), 20% on Ca, 20% on Mn and 18% on P. A mode can be low because its atoms are heavy, so these shares needn't show which atom is held most loosely.", "At 600 K its phonons are strongly damped. Heat then also shifts their frequencies, which is left out, and can change the value by a third or more.", "The widths and the four-phonon share may be too high, and the conductivity too low, since the crystal has stiff bonds, with phonons up to 3291 cm⁻¹, and where such bonds swing, as in a molecular ion, this method can overstate four-phonon scattering.", "A separate calculation of its harmonic spectrum, by frozen waves, found no imaginary mode at its own wavevectors."]}, "run_times": {"this_property": ["Drawing of randomly displaced supercells: 5 s on 4 vCPUs (Intel Xeon).", "r²SCAN+U single point, 74 runs (spin-polarised): from 15 s (190 atoms, 1 k-point) to 91 s (190 atoms, 6 k-points) on 16 vCPUs (AMD EPYC), summing to 45 min.", "PBEsol+U single point, 2 runs (38 atoms, spin-polarised): 11 s (24 k-points) and 21 s (120 k-points) on 16 vCPUs (AMD EPYC).", "PBEsol+U relaxation (38 atoms, 24 k-points, spin-polarised, 7 steps): 18 s on 16 vCPUs (AMD EPYC).", "PBEsol+U single point with band energies, 2 runs (38 atoms, 120 k-points, spin-polarised): 48 s (bands at 45 k-points) and 56 s (bands at 107 k-points) on 16 vCPUs (AMD EPYC).", "PBEsol+U DFPT permittivity and Born charges with their ground state (38 atoms, 24 k-points, further k-points of its own for the field's response, spin-polarised): 51 s on 16 vCPUs (AMD EPYC).", "phono3py and FourPhonon, phonon Boltzmann transport with three-phonon scattering and randomly sampled four-phonon processes, after a fit of force constants to given forces (19 atoms, 343 three-phonon q-points): 13 min on 16 vCPUs (AMD EPYC).", "Together these used 16 vCPU-hours."]}}